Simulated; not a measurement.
{"formula": "Ag2Al2Te3Se", "space_group": "C2", "property": "self-trapping of a carrier as a small polaron", "of": {"carrier": "hole"}, "method": {"name": "r²SCAN+rVV10 supercell at one k-point, searched from several distortions in PBEsol, with the carrier's self-interaction avoided by taking its energy from an orbital of the distorted, neutral cell and its forces from a run with a twentieth of it", "program": "VASP 6.6.1, with our DFT code for the permittivities", "known_error": "In 34 cases in oxides and halides, of which only three were free holes, it agreed with measurement on whether a carrier traps itself."}, "notes": ["A starting distortion around a single atom was calculated for Te, Ag and Se, and for no other element.", "Only a few of the crystal's bonds and sites were distorted, so a trap elsewhere isn't ruled out.", "The values leave out spin–orbit coupling.", "The remaining notes are on the crystal's structure and ground state.", "r²SCAN+rVV10 puts Cu's and Ag's filled d levels too high, so such a compound's gap is typically 0.6 to 1.1 eV too narrow, and can close.", "With spin–orbit coupling a gap in r²SCAN+rVV10 is usually too narrow, so it needn't be nearer the real one than the gap without."], "values": {"trapping_energy_eV": 0.0}, "structure": {"cell": {"a": 13.175, "b": 6.289, "c": 6.218, "beta": 117.11}, "sites": [["Ag", "4c", 0.1188, 0, 0.8582], ["Al", "4c", 0.1205, 0.4774, 0.3822], ["Te", "2a", 0, 0.7102, 0], ["Te", "4c", 0.25, 0.7346, 0.7307], ["Se", "2b", 0, 0.27, 0.5]], "relaxed_in": "r²SCAN+rVV10", "starting_structure": "a calculated one from the Open Quantum Materials Database"}, "ground_state": {"method": "r²SCAN+rVV10", "program": "our DFT code", "energy_above_hull_meV_per_atom": 15, "magnetic_order": "none"}, "notes_on_the_results": {"notes": ["The supercell has 48 atoms, and its images lie 11.6 Å apart. In that cell, at one mean-value k-point, away from Γ, VASP relaxed six starting distortions with PBEsol, in which none bound the hole, and then the likeliest of them with r²SCAN+rVV10. In r²SCAN+rVV10, at that k-point, the undistorted cell's highest filled orbital is 53% on Te, 35% on Ag and 12% on Se, counting only what lies within spheres about the atoms.", "No self-trapped hole was found. From the likeliest starting structure it spread too far to count as localised in both functionals, even when the forces that it exerts on the atoms were artificially increased. So the trapping energy is given as 0. A large polaron, wider than the cell, isn't ruled out."]}, "run_times": {"this_property": ["Our DFT code, r²SCAN single point, 2 runs (8 atoms): 12 s (48 k-points) and 15 s (180 k-points) on 4 vCPUs (AMD EPYC).", "Our DFT code, r²SCAN single point with band energies, 2 runs (8 atoms, 48 k-points): 7 s (bands at 5 k-points) and 16 s (bands at 93 k-points) on 4 vCPUs (AMD EPYC).", "Our DFT code, r²SCAN DFPT Γ-point phonons, permittivity and Born charges with their ground state (8 atoms, 72 k-points, 6×6×6 k-mesh for the density and further k-points of its own for the field's response): 6 s on one H100 GPU.", "pydefect, finite-size charge corrections: 3 s on 4 vCPUs (AMD EPYC)."]}}